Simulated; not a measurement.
{"formula": "Mg2Sn", "space_group": "Fm-3m", "property": "the elastic constants, and the bulk, shear and Young's moduli, in a hybrid", "method": {"name": "small strains in a hybrid, starting from the crystal as relaxed in HSEsol", "program": "dft", "run_in": "HSEsol", "as_run": ["The DFT code strained the relaxed crystal in HSEsol. Its stresses aren't corrected for its coarse k-mesh, since r²SCAN's gap is so narrow that a strain may close it."], "in_general": "The crystal is strained slightly along each independent direction, in the hybrid that relaxed it and its own magnetic order. Each cell's atoms are relaxed on a coarse k-mesh, and r²SCAN's change of stress on a fine one corrects for that, except in a magnetic or correlated insulator, or where a strain nearly closes r²SCAN's gap. The moduli are Hill's means at 0 K. The DFT code relaxes the crystal and each strained cell's atoms, and gives the stresses. Our own scripts combine them and fit the constants."}, "caution": "Some of these results are doubtful; see the notes after them.", "structure": {"cell": {"a": 6.72}, "sites": [["Mg", "8c", 0.25, 0.25, 0.25], ["Sn", "4a", 0, 0, 0]], "relaxed_in": "HSEsol", "starting_structure": "a measured one from the Crystallography Open Database"}, "values": {"bulk_modulus_in_GPa": 48, "shear_modulus_in_GPa": 36, "Young's_modulus_in_GPa": 86}, "notes_on_the_results": {"notes": ["The DFT code strained the relaxed crystal in HSEsol. Its stresses aren't corrected for its coarse k-mesh, since r²SCAN's gap is so narrow that a strain may close it.", "Elastic constants in GPa (atoms relaxed under strains of about 1%): C₁₁ = 89.2, C₁₂ = 26.8, C₄₄ = 38.9.", "A polycrystal, by Hill's mean: bulk modulus 47.6 GPa, shear modulus 35.6 GPa, Young's modulus 85.5 GPa, Poisson's ratio 0.20."]}, "run_times": {"this_calculation": ["HSEsol relaxation in a fixed cell for the elastic constants, 3 runs (3 atoms, 5×5×5 k-mesh): from 9 s (1 step) to 1.7 min (4 steps) on 16 vCPUs (AMD EPYC), summing to 2.8 min."]}}